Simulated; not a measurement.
{"formula": "Bi(HSeO3)(SeO3)", "space_group": "Cc", "property": "point defect", "of": {"defect": "Gd on Bi's site"}, "method": {"name": "r²SCAN+rVV10 supercell at one k-point, searched from several starting structures in PBEsol, corrected for its size, and set against HSE06's band edges, with the 4f electrons of Gd held in the core, as many as Gd³⁺ has", "program": "VASP 6.6.1, with our DFT code for the band edges and the permittivity, and pydefect 0.10.1 for the correction", "known_error": "This sort of defect wasn't checked systematically, but donors' levels deeper than 0.1 eV were 0.4 eV from measured ones on average, and anion vacancies' 0.6 eV; any level at which the 4f shell of Gd gains or loses an electron is missing, and so is any charge that needs one; formation energies were 0.5 eV off for Schottky and Frenkel pairs, nearly all in halides, and a like calculation of neutral oxygen vacancies was 0.8 eV off."}, "notes": ["Charges from +2 to −2 were calculated, in a supercell of 120 atoms whose images lie 11.0 Å apart. There, at one k-point, VASP relaxed 17 defect structures with PBEsol, and then, with r²SCAN+rVV10, the best at each charge that the defect held. A relaxation stops, often at its first step in the second functional, once it is predicted to gain under 4 meV more in the first or 8 meV in the second, and that gain is counted. One that runs out of steps may have up to 50 meV left. The size correction (after Kumagai and Oba) uses a static permittivity of 8.6 to 18.9 by axis.", "An electron that might trap itself beside it wasn't sought. Only the nearest neighbours are listed, so longer bonds may be left out.", "The remaining notes are on the crystal's structure and ground state.", "Without spin–orbit coupling, a wide gap in r²SCAN+rVV10 of an oxide of Bi is typically within about 10% of the measured edge of absorption.", "With spin–orbit coupling a gap in r²SCAN+rVV10 is usually too narrow, so it needn't be nearer the real one than the gap without."], "caution": "Some of these results are doubtful; see the notes after them.", "structure": {"cell": {"a": 5.483, "b": 7.547, "c": 13.939, "beta": 89.24}, "sites": [["Bi", "4a", 0, 0.1936, 0], ["H", "4a", -0.0843, 0.1082, 0.7994], ["Se", "4a", 0.456, 0.0667, 0.1404], ["Se", "4a", 0.478, 0.3081, 0.822], ["O", "4a", 0.2599, 0.2468, 0.3576], ["O", "4a", 0.2215, 0.3257, 0.6235], ["O", "4a", 0.3267, 0.3543, 0.9256], ["O", "4a", 0.2435, 0.2313, 0.1299], ["O", "4a", 0.4093, -0.0261, 0.0276], ["O", "4a", 0.5592, 0.5278, 0.789]], "relaxed_in": "r²SCAN+rVV10", "starting_structure": "a calculated one from the Materials Project"}, "values": {"stable_charges": null, "transition_levels": null, "formation_energy_with_fermi_level_at_valence_band_top_eV": null, "formation_energy_with_fermi_level_in_mid_gap_eV": null}, "ground_state": {"method": "r²SCAN+rVV10", "program": "our DFT code", "energy_above_hull_meV_per_atom": 27, "magnetic_order": "none"}, "notes_on_the_results": {"notes": ["The band edges are HSE06's, by our DFT code, 4.9 eV apart. Aligned by the mean electrostatic potential, HSE06's valence-band top lies 0.50 eV below r²SCAN+rVV10's, and its conduction-band bottom 0.38 eV above r²SCAN+rVV10's, whose gap is 4.00 eV with the supercell's settings. These values leave out spin–orbit coupling, which narrows the ground state's gap by 0.75 eV. Unless it is said below, a deep level stays put while those edges move, so its depth changes by that edge's shift.", "The defect's levels aren't settled, since at a charge of +1 a run didn't finish or didn't settle.", "The study goes on without counting those runs of the defect, so none of the numbers below is settled. As the Fermi level rises through the gap, the defect's charge goes from +1 to 0, then −2. (+1/0) lies 0.81 eV above the valence-band top and 4.07 eV below the conduction-band bottom: its hole traps itself on and around one Se (one with 3 O neighbours). That comes from the closed shell's own orbital, counted from the band edge, which avoids the self-interaction that spreads such a carrier. This level moves with that edge, so HSE06's shift is no part of its depth. In our tests a carrier that spreads this far over its neighbours came out 0.2 to 0.3 eV too deep in a cell of the usual size. This study doesn't try the perfect crystal, which may trap a hole as deeply by itself. (0/−2) lies 3.14 eV above the valence-band top and 1.74 eV below the conduction-band bottom. It takes more than one electron at once (negative U), and there the charge −1 lies 0.27 eV higher.", "At a charge of 0, it has 7 O at 2.26 to 2.58 Å and 1 H at 2.71 Å, where Bi had 5 O at 2.21 to 2.44 Å and 1 H at 2.91 Å. At a charge of −2, it has 8 O at 2.32 to 2.58 Å and 1 H at 2.82 Å, where Bi had 5 O at 2.21 to 2.44 Å and 1 H at 2.91 Å, and one O atom has moved 1.5 Å off its site. At a charge of +1 the defect has the trapped hole. 27% of its orbital is on one Se, with 60% in all on three O nearby. The Se's 3 bonds to O, of 1.70 to 1.73 Å, shorten by 0.05 Å. At one O, the angle between its two bonds closes from 133° to 124°.", "Formation energy, not settled: 0.10 eV with the Fermi level in mid-gap (−0.71 eV at the valence-band top and −3.37 eV at the conduction-band bottom), under the conditions of growth that favour the defect most, with chemical potentials, counted from the elements at 0 K, of −9.36 eV for Gd and −2.65 eV for Bi, in equilibrium with solid Bi₂(SeO₃)₃ from the Materials Project, solid SeO₂ from the Materials Project and solid Gd(HSeO₃)(SeO₃)·2H₂O (structure by analogy). Where the energy is below zero, the defect would form until it had moved the Fermi level. These energies put the crystal 27 meV per atom above its competing phases, which is within the functional's error, so the chemical potentials are those at which those phases coexist.", "At a charge of −2 the defect can capture a hole from the valence-band top, which frees 2.87 eV. Its luminescence isn't settled, since its levels aren't, so these numbers are only for information. The atoms then move, by 6.4 amu^½ Å in mass-weighted distance, and give 1.03 eV to phonons, so the emission peaks at 1.84 eV. Of that relaxation, 0.27 eV is the correction for the cell's size, mostly for the ions' polarisation beyond it. The motion and its forces are only those within the cell. By the forces that set off that motion, the phonons' mean energy is 76 meV, and so the Huang–Rhys factor is 14. That makes the band 0.66 eV wide at half its height in the cold, and 0.70 eV at 300 K. The two states' parabolas cross 0.82 eV up, which is the classical barrier to capture without light. Any error in HSE06's gap passes into these energies. This capture is at the level (−1/−2), 2.87 eV above the valence-band top and 2.01 eV below the conduction-band bottom. That isn't among the levels above, since the state at a charge of −1 misses being stable by 0.27 eV where it comes nearest. In that state, with one unpaired electron and 54% of the atoms' spin on one Se, it has 8 O at 2.31 to 2.60 Å and 1 H at 2.80 Å, where Bi had 5 O at 2.21 to 2.44 Å and 1 H at 2.91 Å, and one O atom has moved 1.2 Å off its site.", "At a charge of +1 at least one starting structure didn't settle, or rearranged the whole cell, and is left out. The 4f electrons of Gd are held in the core, so any band edge, level or trapping that they would bring is left out.", "The remaining notes are on the crystal's structure and ground state.", "The crystal's relaxation moved far from the starting structure."]}, "run_times": {"this_property": ["Our DFT code, r²SCAN single point (20 atoms, 30 k-points): 12 s on 4 vCPUs (Intel Xeon).", "Our DFT code, r²SCAN single point (20 atoms, 144 k-points): 11 s on 16 vCPUs (Intel Xeon).", "Our DFT code, r²SCAN single point with band energies, 2 runs (20 atoms, 30 k-points): 17 s (bands at 45 k-points) and 68 s (bands at 79 k-points) on 16 vCPUs (Intel Xeon).", "Our DFT code, r²SCAN single point with band energies, 2 runs (20 atoms): 22 s (30 k-points, bands at 15 k-points) and 26 s (72 k-points, bands at 4 k-points) on 4 vCPUs (Intel Xeon).", "Our DFT code, HSE06 single point with band energies (20 atoms, 30 k-points, bands at 4 k-points): 14 min on 16 vCPUs (Intel Xeon).", "Our DFT code, r²SCAN DFPT Γ-point phonons, permittivity and Born charges with their ground state (20 atoms, 30 k-points, 144-point k-mesh for the field's response in a reduced basis): 16 min on 16 vCPUs (Intel Xeon).", "pydefect, finite-size charge corrections, 25 runs: 2 to 8 s each on 4 vCPUs (Intel Xeon), summing to 76 s.", "Its runs, timed or not, include those on the perfect crystal, and any on an element, but not those behind its hull of competing phases."]}}